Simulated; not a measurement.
{"formula": "Tc3Se4I", "space_group": "P2_1/c", "property": "point defect", "of": {"defect": "F on I's site"}, "method": {"name": "HSE06 supercell at one k-point, with the atoms held where r²SCAN+rVV10 left them after a search in PBEsol, and corrected for its size", "program": "VASP 6.6.1, with our DFT code for the band gap and the permittivities, and pydefect 0.10.1 for the correction"}, "notes": ["Charges from +2 to −2 were calculated, in a supercell of 64 atoms whose images lie 11.3 Å apart. There, at one mean-value k-point, away from Γ, VASP relaxed 18 defect structures with PBEsol, and then, with r²SCAN+rVV10, the best at each charge that the defect held. A relaxation stops, often at its first step in the second functional, once it is predicted to gain under 4 meV more in the first or 8 meV in the second, and that gain is counted. One that runs out of steps may have up to 50 meV left. The size correction (after Kumagai and Oba) uses a static permittivity of 8.2 to 11.9 by axis.", "An electron that might trap itself beside it wasn't sought. Only the nearest neighbours are listed, so longer bonds may be left out.", "The remaining notes are on the crystal's structure and ground state.", "With spin–orbit coupling a gap in r²SCAN+rVV10 is usually too narrow, so it needn't be nearer the real one than the gap without."], "caution": "Some of these results are doubtful; see the notes after them.", "structure": {"cell": {"a": 6.585, "b": 12.039, "c": 11.313, "beta": 115.6}, "sites": [["Tc", "4e", 0.0355, 0.1422, 0.4492], ["Tc", "4e", 0.0412, 0.0564, 0.6606], ["Tc", "4e", 0.3027, 0.5227, 0.0614], ["Se", "4e", 0.2215, 0.7102, 0.9584], ["Se", "4e", 0.2679, 0.0662, 0.3412], ["Se", "4e", 0.2996, 0.6029, 0.2634], ["Se", "4e", 0.3679, 0.1637, 0.6675], ["I", "4e", 0.112, 0.1335, 0.9084]], "relaxed_in": "r²SCAN+rVV10", "starting_structure": "a calculated one from the Materials Project"}, "values": {"host_band_gap_eV": 1.45, "stable_charges": [0, -1], "transition_levels": [{"charges": "0/-1", "above_valence_band_eV": 1.39, "below_conduction_band_eV": 0.05}]}, "ground_state": {"method": "r²SCAN+rVV10", "program": "our DFT code", "energy_above_hull_meV_per_atom": 0, "magnetic_order": "none"}, "notes_on_the_results": {"notes": ["VASP then ran HSE06 on two of the defect's structures and on the perfect cell, with the atoms held. Those are the states that were stable in r²SCAN or might become so, and the hybrid hasn't tested any other charge. The valence-band top is the perfect cell's highest level, moved by r²SCAN's step from its k-point to the true top, and the gap of 1.4 eV is HSE06's by our DFT code. These values leave out spin–orbit coupling, which narrows the ground state's gap by 0.17 eV.", "As the Fermi level rises through the gap, the defect's charge goes from 0 to −1. (0/−1) lies 1.39 eV above the valence-band top and 0.05 eV below the conduction-band bottom. No positive state was found to be stable in the gap.", "Counting from the valence-band top, the study from r²SCAN+rVV10's energies, in the same gap, has no level in the gap.", "At a charge of 0, it has 2 Tc at 2.24 Å, where I had 2 Tc at 2.79 to 2.82 Å, and lies 1.0 Å off the site. At a charge of −1, with one unpaired electron and 54% of the atoms' spin on one Tc, it has 2 Tc at 2.03 to 2.83 Å, where I had 2 Tc at 2.79 to 2.82 Å, and lies 1.0 Å off the site.", "The level (0/−1) lies so near the conduction-band bottom that the charge −1 may not be stable.", "The remaining notes are on the crystal's structure and ground state.", "The ground state's band edges weren't searched for again with spin–orbit coupling, so its gap with that may be too wide.", "At its size, the gap in r²SCAN+rVV10 is typically 20 to 40% too narrow, by our tests, and can be under half the real one."], "on_the_method": {"known_error": "This sort of defect wasn't checked systematically, but donors' levels deeper than 0.1 eV were 0.3 eV from measured ones on average, and anion vacancies' 0.5 eV."}}, "run_times": {"this_property": ["Our DFT code, r²SCAN single point (32 atoms, 12 k-points): 40 s on 4 vCPUs (Intel Xeon).", "Our DFT code, r²SCAN single point (32 atoms, 63 k-points): 25 s on 16 vCPUs (AMD EPYC).", "Our DFT code, r²SCAN single point with band energies, 3 runs (32 atoms): from 15 s (12 k-points, bands at 11 k-points) to 35 s (12 k-points, bands at 48 k-points) on 16 vCPUs, summing to 71 s.", "Our DFT code, HSE06 single point with band energies (32 atoms, 12 k-points, bands at 1 k-point): 7.4 min on 32 vCPUs (Intel Xeon).", "Our DFT code, r²SCAN DFPT Γ-point phonons, permittivity and Born charges with their ground state (32 atoms, 36 k-points, further k-points of its own for the field's response): 15 min on 16 vCPUs (Intel Xeon).", "pydefect, finite-size charge corrections, 19 runs: 2 to 3 s each on 4 vCPUs, summing to 41 s.", "Its runs, timed or not, include those on the perfect crystal, and the semilocal search for the defect's structures."]}}